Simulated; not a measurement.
{"formula": "Mg3RhAg2", "space_group": "P4/mmm", "property": "electric field gradients and quadrupole couplings", "method": {"name": "r²SCAN", "program": "dft", "known_error": "In our tests on 74 crystals, 83 quadrupole couplings of various elements lay typically 10% from the measured ones, and within 25% four times in five, though small ones can be far off."}, "notes": ["The gradients are for atoms at rest. Vzz is the tensor's principal value of largest size. A coupling is the size of eQVzz/h, for the isotope's tabulated quadrupole moment Q (Stone, IAEA, INDC(NDS)-0833, 2021). A site's number counts its element's sites in the structure's order."], "caution": "Some of these results are doubtful; see the notes after them.", "structure": {"cell": {"a": 3.173, "c": 10.07}, "sites": [["Mg", "1a", 0, 0, 0], ["Mg", "2g", 0, 0, 0.3551], ["Rh", "1d", 0.5, 0.5, 0.5], ["Ag", "2h", 0.5, 0.5, 0.1786]], "relaxed_in": "r²SCAN", "starting_structure": "a calculated one from the Alexandria database"}, "values": {"sites": {"Mg1": {"Vzz_1e21_V_per_m2": -0.22, "asymmetry": 0.0, "Vzz_axis": "along c", "isotope": "25Mg", "quadrupole_coupling_size_MHz": 1.07, "highest_NQR_line_MHz": 0.322}, "Mg2": {"Vzz_1e21_V_per_m2": 0.32, "asymmetry": 0.0, "Vzz_axis": "along c (towards a neighbouring Mg)", "isotope": "25Mg", "quadrupole_coupling_size_MHz": 1.52, "highest_NQR_line_MHz": 0.455}, "Rh": {"Vzz_1e21_V_per_m2": 3.65, "asymmetry": 0.0}, "Ag": {"Vzz_1e21_V_per_m2": -1.47, "asymmetry": 0.0}}}, "ground_state": {"method": "r²SCAN", "program": "dft", "energy_above_hull_meV_per_atom": 1, "magnetic_order": "none"}, "notes_on_the_results": {"notes": ["At Rh and Ag, a coarser mesh of k-points may change the gradient by up to a quarter, or by 0.04 × 10²¹ V/m² where it is small."]}, "run_times": {"this_property": ["r²SCAN single point with electric field gradients (6 atoms, 3,888 k-points): 12 s on 16 vCPUs (AMD EPYC).", "r²SCAN single point with electric field gradients (6 atoms, 1,800 k-points): 15 s on 4 vCPUs (AMD EPYC).", "Together these used 4.2 vCPU-minutes."]}}